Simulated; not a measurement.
{"material": "amorphous SiO₂/largely crystalline HfO₂ with an oxide layer of 50% Hg and 50% La", "family": "dipole layers between amorphous silica and largely crystalline hafnia", "design": {"dopant": "La", "codopant": "Hg", "share": 50}, "added_cations_1e14_per_cm2": {"Hg": 3.63, "La": 3.63}, "method": "Learned potentials made this structure. NEP89 quenched the two films, and PET-MAD relaxed them, and then, with every mass set to 25 u, melted the middle of the stack at 5000 K, held it at 3200 K for 4.5 ps, cooled it to 1400 K in 9 ps and then to 100 K, and relaxed it. r²SCAN at 500 eV (PAW, Γ point, dipole correction) then relaxed it for up to 12 steps, towards 0.12 eV/Å. Atoms tagged 0 stayed where the potentials put them, and those tagged 2 moved as one body. The undoped stacks' and crystalline oxides' values were calculated beforehand in the DFT code, with the same PAW files. A threshold shift is the vacuum step of a blank, which is the same stack with a layer of HfO₂, less this stack's.", "check_against_measurements": "This method missed its check: for six elements, differences between mean shifts were 0.32 V off, where 0.25 was allowed and predicting no change gives 0.44. That supports a large change's direction, and not its size. The other quantities are unchecked. No measured shift was compared for Hg.", "limits": "There is no silicon channel, gate metal or fixed charge, and the layer was put at the interface by hand. The potentials have no explicit long-range electrostatics. PET-MAD's energies favour large dipoles more than r²SCAN's do, so it probably exaggerates differences between layers. The slab's free faces can set its gap. The melt's height is fixed by an assumed volume for each oxide, which the added thickness mostly repeats.", "note": "This is one small glass. Its step scatters from glass to glass by 0.6 to 1.2 V, depending on the layer, so only the mean of many is a prediction. A state's shares are as the DFT code divides it among the atoms, and another division would give other shares.", "zero_of_the_shifts": "The blank only adds HfO₂ to HfO₂, which should shift nothing, yet its vacuum step lies 0.26 ± 0.05 V from that of the stack with no layer, for an unknown cause. So the zero of these shifts is unsure by about that much, and those from the blank were mostly more negative than the measured ones.", "left_out_of_the_mean_because": "the gap was under 0.2 eV", "r2SCAN": {"vacuum_step_hafnia_less_silica_eV": -1.181, "slab_gap_eV": 0.035, "highest_filled_state_shares": {"O": 0.93, "Si": 0.02, "Hf": 0.02, "Hg": 0.03, "La": 0.01}, "lowest_empty_state_shares": {"O": 0.87, "Si": 0.01, "Hf": 0.02, "Hg": 0.09, "La": 0.01}, "threshold_shift_V": 0.414, "largest_force_left_eV_per_angstrom": 0.47, "dopants": {"Hg": {"effective_coordination_number": 1.72, "oxygen_bond_angstrom": 2.069, "share_of_its_oxygens_on_Si": 0.33, "share_of_its_oxygens_on_Hf": 0.5}, "La": {"effective_coordination_number": 5.42, "oxygen_bond_angstrom": 2.454, "share_of_its_oxygens_on_Si": 0.5, "share_of_its_oxygens_on_Hf": 0.5}}, "Si_O_Si_bridges": 42, "oxygens_on_one_Si": 12, "O_O_bonds": 0}, "structure_from_the_learned_potentials": {"cell_angstrom": [10.5, 10.5, 29.0], "elements": "O Si Si O O Si Si O O Si O O O O O O Si Si O O O O O Si O O O O O Si O O Si Si Si O O O O O Si O Si O O Si O Si O O O O O O Si Si Si O Si O Si O O O O O Si Si Si O O O O O Hf O O O O O Hf O Hf O Hf O O O O Hf O O O O O Hf O Hf Hf O Hf O O Hf Hf O O O O Hf O O Hf O O Hf Hf O Hf Hf O Hf Hf O O O Hf O O O O Hf O Hf O O Hf Hf O O O O O O O O Hg Hg La La O Hg La Hg O O O O O O O La", "tags": "100010010110110111110011000011111010011100101100100110011100101100100111222212212121221211222221122221211212112212211212111111212112211222111111111111111111111111", "positions_angstrom": [[1.396, 2.795, 10.747], [0.858, 0.258, 6.399], [0.683, 7.931, 6.051], [0.767, 7.976, 7.682], [7.159, 3.978, 12.631], [5.648, 7.048, 6.306], [1.409, 3.101, 6.464], [4.8, 6.746, 12.723], [6.904, 7.275, 5.254], [4.155, 1.226, 11.252], [8.372, 9.714, 17.739], [8.52, 2.298, 7.927], [5.29, 4.78, 11.075], [4.96, 2.447, 11.995], [2.857, 6.079, 7.771], [2.942, 0.921, 12.289], [6.074, 7.763, 13.097], [6.127, 3.452, 11.495], [3.26, 6.476, 10.469], [5.199, 0.018, 11.165], [10.346, 3.455, 6.206], [1.143, 9.414, 5.517], [1.664, 9.103, 10.234], [0.168, 9.314, 11.046], [4.306, 6.373, 5.65], [8.108, 4.556, 6.705], [7.948, 8.412, 7.338], [8.141, 2.042, 5.454], [7.869, 0.198, 11.641], [8.027, 2.925, 9.34], [9.377, 5.243, 11.554], [5.263, 8.92, 13.902], [6.647, 9.814, 10.963], [8.178, 8.204, 5.718], [9.163, 0.931, 12.362], [1.36, 10.481, 7.922], [1.685, 6.778, 5.523], [3.548, 1.665, 9.792], [6.659, 9.54, 9.354], [8.16, 9.315, 15.287], [8.206, 0.493, 6.007], [6.148, 6.028, 7.454], [8.78, 4.146, 12.7], [6.993, 0.261, 7.102], [0.785, 5.617, 9.578], [7.633, 8.609, 16.652], [1.627, 2.932, 8.051], [8.802, 3.104, 6.53], [9.931, 9.255, 9.553], [5.395, 8.51, 7.035], [6.852, 3.969, 8.956], [9.449, 3.585, 9.725], [6.639, 8.383, 11.677], [9.749, 0.4, 6.521], [2.838, 5.842, 6.177], [2.38, 2.802, 9.507], [9.735, 5.17, 9.943], [10.35, 8.292, 12.214], [6.639, 9.308, 7.77], [1.596, 1.596, 5.831], [4.06, 5.69, 11.708], [2.412, 4.269, 5.891], [9.346, 2.599, 12.356], [7.124, 2.412, 10.599], [9.667, 7.594, 5.528], [8.064, 9.692, 5.012], [2.448, 5.652, 9.312], [0.899, 9.18, 8.772], [7.376, 5.182, 8.022], [8.594, 5.882, 8.951], [9.355, 4.704, 14.071], [3.16, 4.216, 9.487], [4.589, 6.495, 22.176], [4.258, 8.244, 23.987], [3.11, 9.995, 23.561], [7.067, 4.745, 23.941], [8.364, 1.271, 19.702], [9.512, 8.248, 23.984], [7.11, 9.998, 21.982], [0.039, 8.603, 16.264], [0.446, 1.245, 22.455], [3.112, 8.224, 19.737], [5.703, 4.744, 22.463], [5.917, 8.206, 20.312], [3.113, 2.995, 23.559], [1.815, 4.75, 23.937], [0.718, 3.232, 18.153], [7.116, 6.489, 21.98], [1.223, 0.447, 15.632], [7.394, 10.029, 19.789], [4.586, 2.995, 22.168], [4.584, 9.998, 22.177], [9.837, 6.499, 22.171], [1.814, 1.245, 23.927], [9.511, 4.75, 23.988], [2.011, 9.982, 19.844], [3.211, 5.382, 19.211], [8.366, 6.495, 23.564], [5.701, 1.247, 22.466], [9.509, 1.241, 23.983], [8.364, 2.996, 23.569], [7.311, 7.044, 13.811], [1.861, 2.999, 21.975], [1.788, 2.894, 19.829], [4.791, 4.586, 18.381], [7.116, 2.996, 21.983], [4.613, 4.592, 16.393], [9.837, 2.999, 22.179], [0.734, 1.248, 20.345], [4.702, 8.337, 18.325], [9.83, 9.995, 22.166], [7.07, 8.245, 23.933], [9.94, 8.224, 18.339], [1.861, 9.992, 21.974], [1.865, 6.495, 21.975], [7.374, 2.974, 19.853], [7.134, 6.45, 19.826], [4.255, 1.25, 23.987], [9.666, 0.344, 15.845], [3.113, 6.494, 23.562], [5.707, 6.461, 18.404], [4.61, 1.26, 18.873], [1.763, 6.51, 19.843], [0.864, 4.691, 20.421], [2.182, 8.274, 14.615], [0.423, 6.504, 18.341], [0.452, 4.749, 22.46], [8.23, 4.744, 19.18], [1.817, 8.247, 23.931], [6.023, 2.844, 18.36], [0.598, 8.304, 20.332], [8.364, 9.994, 23.563], [7.067, 1.249, 23.942], [1.934, 9.253, 16.49], [5.934, 1.312, 20.43], [4.257, 4.741, 23.982], [0.45, 8.249, 22.456], [5.699, 8.246, 22.463], [9.375, 2.182, 16.333], [10.48, 0.364, 11.576], [3.218, 1.12, 20.248], [8.411, 8.112, 19.748], [3.35, 10.254, 17.968], [6.044, 8.495, 16.712], [9.353, 0.579, 13.902], [0.896, 5.565, 15.591], [1.76, 2.748, 16.461], [2.71, 9.692, 13.323], [3.019, 5.998, 15.143], [9.741, 4.627, 16.921], [3.438, 2.919, 18.506], [5.694, 0.162, 14.961], [9.546, 7.315, 14.204], [5.045, 2.594, 15.591], [2.838, 3.034, 14.78], [5.917, 4.696, 20.353], [0.811, 9.756, 18.244], [3.272, 7.726, 16.998], [2.979, 4.932, 12.654], [5.816, 10.122, 18.586], [8.448, 7.216, 17.039], [1.518, 3.012, 12.929]]}, "structure_after_r2SCAN": {"cell_angstrom": [10.5, 10.5, 29.0], "elements": "O Si Si O O Si Si O O Si O O O O O O Si Si O O O O O Si O O O O O Si O O Si Si Si O O O O O Si O Si O O Si O Si O O O O O O Si Si Si O Si O Si O O O O O Si Si Si O O O O O Hf O O O O O Hf O Hf O Hf O O O O Hf O O O O O Hf O Hf Hf O Hf O O Hf Hf O O O O Hf O O Hf O O Hf Hf O Hf Hf O Hf Hf O O O Hf O O O O Hf O Hf O O Hf Hf O O O O O O O O Hg Hg La La O Hg La Hg O O O O O O O La", "tags": "100010010110110111110011000011111010011100101100100110011100101100100111222212212121221211222221122221211212112212211212111111212112211222111111111111111111111111", "positions_angstrom": [[1.375, 2.7, 10.722], [0.858, 0.258, 6.399], [0.683, 7.931, 6.051], [0.767, 7.976, 7.682], [7.104, 3.793, 12.521], [5.648, 7.048, 6.306], [1.409, 3.101, 6.464], [4.809, 6.496, 12.641], [6.904, 7.275, 5.254], [4.088, 1.083, 11.167], [8.471, 9.085, 17.35], [8.52, 2.298, 7.927], [5.287, 4.617, 10.933], [4.908, 2.29, 11.915], [2.857, 6.079, 7.771], [2.838, 0.741, 12.132], [6.12, 7.482, 12.918], [6.074, 3.272, 11.376], [3.248, 6.42, 10.442], [5.105, -0.163, 11.156], [10.346, 3.455, 6.206], [1.143, 9.414, 5.517], [1.63, 9.039, 10.244], [0.109, 9.193, 11.008], [4.306, 6.373, 5.65], [8.108, 4.556, 6.705], [7.948, 8.412, 7.338], [8.141, 2.042, 5.454], [7.755, 0.043, 11.682], [7.989, 2.88, 9.318], [9.431, 5.1, 11.662], [5.389, 8.615, 13.818], [6.572, 9.676, 10.936], [8.178, 8.204, 5.718], [9.045, 0.753, 12.417], [1.36, 10.481, 7.922], [1.685, 6.778, 5.523], [3.54, 1.595, 9.71], [6.646, 9.534, 9.336], [8.37, 8.688, 14.939], [8.206, 0.493, 6.007], [6.148, 6.028, 7.454], [8.714, 3.923, 12.677], [6.993, 0.261, 7.102], [0.761, 5.556, 9.603], [7.77, 7.944, 16.259], [1.627, 2.932, 8.051], [8.802, 3.104, 6.53], [9.911, 9.296, 9.514], [5.395, 8.51, 7.035], [6.852, 3.969, 8.956], [9.384, 3.527, 9.806], [6.574, 8.171, 11.502], [9.749, 0.4, 6.521], [2.838, 5.842, 6.177], [2.367, 2.744, 9.489], [9.717, 5.106, 9.992], [10.295, 8.03, 12.024], [6.639, 9.308, 7.77], [1.596, 1.596, 5.831], [4.067, 5.512, 11.556], [2.412, 4.269, 5.891], [9.286, 2.4, 12.331], [7.046, 2.234, 10.474], [9.667, 7.594, 5.528], [8.064, 9.692, 5.012], [2.416, 5.606, 9.286], [0.899, 9.18, 8.772], [7.376, 5.182, 8.022], [8.589, 5.841, 9.011], [9.168, 4.382, 14.133], [3.13, 4.172, 9.496], [4.691, 5.83, 21.774], [4.361, 7.58, 23.585], [3.212, 9.33, 23.159], [7.169, 4.08, 23.539], [8.439, 0.594, 19.336], [9.614, 7.583, 23.582], [7.212, 9.334, 21.58], [0.213, 7.961, 15.943], [0.548, 0.58, 22.053], [3.236, 7.663, 19.335], [5.805, 4.079, 22.061], [6.036, 7.565, 19.916], [3.215, 2.33, 23.157], [1.917, 4.085, 23.535], [0.846, 2.53, 17.698], [7.218, 5.824, 21.578], [1.085, -0.013, 15.336], [7.443, 9.358, 19.421], [4.688, 2.33, 21.766], [4.687, 9.333, 21.775], [9.939, 5.834, 21.77], [1.916, 0.58, 23.525], [9.613, 4.085, 23.586], [2.107, 9.364, 19.457], [3.351, 5.045, 18.479], [8.468, 5.83, 23.162], [5.803, 0.582, 22.064], [9.611, 0.576, 23.581], [8.466, 2.331, 23.168], [7.356, 6.694, 13.542], [1.963, 2.334, 21.573], [1.866, 2.196, 19.47], [4.932, 4.02, 17.997], [7.218, 2.331, 21.581], [4.866, 4.188, 16.008], [9.939, 2.334, 21.777], [0.784, 0.583, 19.932], [4.852, 7.657, 17.978], [9.932, 9.33, 21.764], [7.172, 7.58, 23.531], [10.081, 7.603, 17.976], [1.963, 9.327, 21.572], [1.967, 5.83, 21.573], [7.455, 2.31, 19.444], [7.305, 5.798, 19.471], [4.357, 0.585, 23.585], [9.637, -0.17, 15.745], [3.215, 5.829, 23.16], [5.915, 5.849, 18.037], [4.684, 0.665, 18.475], [1.901, 5.892, 19.426], [1.08, 4.042, 19.978], [2.288, 7.92, 14.244], [0.529, 5.862, 17.934], [0.554, 4.084, 22.058], [8.351, 4.09, 18.819], [1.92, 7.582, 23.53], [6.11, 2.192, 17.925], [0.717, 7.646, 19.896], [8.466, 9.33, 23.161], [7.169, 0.584, 23.54], [2.037, 8.817, 16.138], [6.022, 0.662, 20.01], [4.359, 4.076, 23.58], [0.552, 7.584, 22.054], [5.801, 7.582, 22.061], [9.314, 1.673, 16.416], [10.396, 0.144, 11.747], [3.291, 0.519, 19.875], [8.514, 7.474, 19.346], [3.353, 9.815, 17.555], [6.196, 7.781, 16.362], [9.026, 0.46, 13.98], [1.239, 4.639, 15.036], [2.075, 2.303, 16.122], [2.724, 9.46, 13.07], [3.284, 5.69, 14.868], [9.812, 4.092, 16.608], [3.553, 2.421, 18.257], [5.985, -0.034, 14.47], [9.714, 6.85, 13.91], [5.534, 2.387, 15.102], [3.19, 2.301, 14.489], [6.002, 4.039, 19.925], [0.852, 9.216, 17.878], [3.355, 7.293, 16.613], [3.022, 4.7, 12.499], [5.852, 9.473, 18.198], [8.611, 6.574, 16.646], [1.559, 2.885, 12.904]]}, "run_times": ["melt and quench of 2 cells with the learned potential PET-MAD, 64 runs (162 atoms): 2,483 to 5,645 s each on 4 vCPUs (AMD EPYC, Intel Xeon).", "r²SCAN relaxation, 117 runs (162 atoms): 129 to 1,489 s each on 16 vCPUs (AMD EPYC, Intel Xeon).", "HSE06 single point, 3 runs (162 atoms): 426 to 849 s each on 16 vCPUs (AMD EPYC, Intel Xeon)."]}